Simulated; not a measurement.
{"formula": "TiTa3N4", "space_group": "Pm-3m", "property": "barrier to an atom's migration", "of": {"atom": "N", "mechanism": "interstitial", "path": "the easiest"}, "method": {"name": "a search for hops in the learned potential PET-MAD, which gave no path to be calculated in r²SCAN", "program": "UPET 0.3.1 and ASE 3.30", "known_error": "For self-interstitials in our tests, plain r²SCAN was within 0.06 eV of the measured barrier in four pure metals, and 0.8 eV above it in platinum."}, "notes": ["Within one search, any second potential only recalculates the energies, with no atom moved, and its figures aren't given here.", "The values leave out spin–orbit coupling."], "values": {"barrier_eV": null}, "structure": {"cell": {"a": 4.361}, "sites": [["Ti", "1a", 0, 0, 0], ["Ta", "3c", 0, 0.5, 0.5], ["N", "1b", 0.5, 0.5, 0.5], ["N", "3d", 0.5, 0, 0]], "relaxed_in": "r²SCAN", "starting_structure": "an ordered model of a disordered alloy, made by putting other elements into a structure from the Materials Project or the Crystallography Open Database and relaxing it with the learned potential PET-OMat"}, "ground_state": {"method": "r²SCAN", "program": "dft", "energy_above_hull_meV_per_atom": 265, "magnetic_order": "none"}, "notes_on_the_results": {"notes": ["No barrier is given, since the perfect crystal is unstable in the learned potential PET-MAD: relaxed from small random shifts, its atoms end up to 0.2 Å from their sites, and its energy falls by 55 meV per atom, which is too far for the search to follow hops between those sites. That rests on structures that the potential relaxed and DFT didn't."]}, "run_times": {"this_property": ["The learned potential PET-MAD, relaxations and nudged elastic bands for an interstitial's hops, unfinished (65 atoms): 19 s on 16 vCPUs (AMD EPYC)."]}}